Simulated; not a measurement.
{"formula": "Cu2Zn3(AsO4)4", "space_group": "P1", "property": "magnetic ground state among collinear orders", "method": {"name": "r²SCAN", "program": "dft", "known_error": "On insulators without a U in our tests, it told rightly whether a magnet has a net moment or is an antiferromagnet in 124 of 135, missed measured ordered moments by 0.4 μB on average, and gave an order to 9 of 22 that really have none. Its competing phases and elements may have used any of our builds. Put on one zero, their energies agreed within 0.13 meV per atom in nine of ten, but about one magnetic run in fifty ended in another state."}, "notes": ["The gap of an oxide of Zn, Cd, In or tetravalent Sn in r²SCAN is often half the real one."], "structure": {"cell": {"a": 5.305, "b": 6.887, "c": 9.246, "alpha": 81.32, "beta": 79.68, "gamma": 69.6}, "sites": [["Cu", "1a", 0, 0, 0], ["Cu", "1a", 0.4807, 0.0022, 0.4871], ["Zn", "1a", 0.1139, 0.6868, 0.6529], ["Zn", "1a", 0.3837, 0.312, 0.8619], ["Zn", "1a", 0.8445, 0.3523, 0.3469], ["As", "1a", 0.0269, 0.7853, 0.3188], ["As", "1a", 0.4658, 0.2244, 0.177], ["As", "1a", 0.5567, 0.7787, 0.8082], ["As", "1a", 0.9759, 0.2283, 0.676], ["O", "1a", 0.1742, 0.9923, 0.6145], ["O", "1a", 0.1858, 0.8635, 0.1523], ["O", "1a", 0.1822, 0.362, 0.6911], ["O", "1a", 0.251, 0.692, 0.4397], ["O", "1a", 0.228, 0.3299, 0.0648], ["O", "1a", 0.2771, 0.1634, 0.3411], ["O", "1a", 0.3294, 0.9954, 0.885], ["O", "1a", 0.3991, 0.6096, 0.7958], ["O", "1a", 0.6256, 0.3865, 0.1941], ["O", "1a", 0.6848, 0.8581, 0.6299], ["O", "1a", 0.6809, -0.0019, 0.1037], ["O", "1a", 0.7478, 0.3511, 0.564], ["O", "1a", 0.7911, 0.0224, 0.3759], ["O", "1a", 0.8045, 0.1705, 0.8451], ["O", "1a", 0.855, 0.6322, 0.3067], ["O", "1a", 0.859, 0.6894, 0.8646]], "relaxed_in": "r²SCAN", "starting_structure": "a calculated one from the Alexandria database"}, "values": {"magnetic_order": "none", "kind_of_order_is_decided_in_this_method": true, "net_moment_μB_per_formula_unit": 0.0}, "ground_state": {"method": "r²SCAN", "program": "dft", "energy_above_hull_meV_per_atom": 90}, "notes_on_the_results": {"notes": ["No moments survive from a start with parallel spins."]}}